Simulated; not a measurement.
{"formula": "MgTi2O5", "space_group": "Cmcm", "property": "point defect", "of": {"defect": "interstitial H"}, "method": {"name": "HSE06 supercell at one k-point, with the atoms held where r²SCAN left them after a search in PBEsol, and corrected for its size", "program": "VASP 6.6.1, with our DFT code for the band gap and the permittivities, and pydefect 0.10.1 for the correction", "known_error": "This sort of defect wasn't checked systematically, but donors' levels deeper than 0.1 eV were 0.3 eV from measured ones on average, and anion vacancies' 0.5 eV."}, "notes": ["Charges from +1 to −1 were calculated, in a supercell of 80 atoms whose images lie 9.7 Å apart. There, at one mean-value k-point, away from Γ, VASP relaxed eleven defect structures with PBEsol, and then, with r²SCAN, the best at each charge that the defect held. A relaxation stops, often at its first step in the second functional, once it is predicted to gain under 4 meV more in the first or 8 meV in the second, and that gain is counted. One that runs out of steps may have up to 50 meV left. The size correction (after Kumagai and Oba) uses a static permittivity of 19 to 27 by axis.", "Only its likeliest places were calculated, so a lower one may have been missed. Only the nearest neighbours are listed, so longer bonds may be left out.", "In such a compound of Ti, HSE06's gap may be too wide as well as too narrow, and the levels' depths err with it.", "The remaining notes are on the crystal's structure and ground state.", "In a wide-gap oxide of Ti, V, Nb, Ta, Mo or W, the gap in r²SCAN is typically 0 to 15% below the measured edge of absorption, by our tests."], "values": {"host_band_gap_eV": 4.48, "stable_charges": [1, 0], "further_charges_may_be_stable": true, "transition_levels": [{"charges": "+1/0", "above_valence_band_eV": 3.92, "below_conduction_band_eV": 0.57}]}, "structure": {"cell": {"a": 3.729, "b": 9.725, "c": 10.015}, "sites": [["Mg", "4c", 0, 0.196, 0.25], ["Ti", "8f", 0, 0.1328, 0.5672], ["O", "4c", 0, 0.7832, 0.25], ["O", "8f", 0, 0.0465, 0.113], ["O", "8f", 0, 0.3137, 0.0623]], "relaxed_in": "r²SCAN", "starting_structure": "a calculated one from the Materials Project"}, "ground_state": {"method": "r²SCAN", "program": "our DFT code", "energy_above_hull_meV_per_atom": 0, "magnetic_order": "none"}, "notes_on_the_results": {"notes": ["VASP then ran HSE06 on three of the defect's structures and on the perfect cell, with the atoms held. Those are the states that were stable in r²SCAN or might become so, and the hybrid hasn't tested any other charge. The valence-band top is the perfect cell's highest level, moved by r²SCAN's step from its k-point to the true top, and the gap of 4.5 eV is HSE06's by our DFT code.", "As the Fermi level rises through the gap, the defect's charge goes from +1 to 0. (+1/0) lies 3.92 eV above the valence-band top and 0.57 eV below the conduction-band bottom. No negative state was found to be stable in the gap (but no starting structure put a second electron into the first one's distortion).", "Counting from the valence-band top, the study from r²SCAN's energies, in the same gap, has (+1/0) at 3.85 eV. That study's energy at a charge of 0 isn't plain r²SCAN's, whose self-interaction tends to spread a carrier. The trapped electron's energy is taken from its orbital, as calculated in the same structure without that carrier.", "At a charge of +1, it has 1 O at 1.00 Å. At a charge of 0, with one unpaired electron and 89% of the atoms' spin on one Ti, it has 1 O at 0.98 Å.", "With self-interaction taken out, the study in r²SCAN traps an electron 0.63 eV from the conduction-band bottom, at a charge of 0. Methods can differ by half an eV or more on such a carrier, even on one structure."]}, "run_times": {"this_property": ["Our DFT code, r²SCAN single point (16 atoms, 48 k-points): 5 s on 4 vCPUs (AMD EPYC).", "Our DFT code, HSE06 single point with band energies (16 atoms, 30 k-points, bands at 3 k-points): 40 s on 16 vCPUs (AMD EPYC).", "Our DFT code, r²SCAN single point with band energies (16 atoms, 108 k-points, bands at 4 k-points): 7 s on 4 vCPUs (AMD EPYC).", "Our DFT code, r²SCAN DFPT Γ-point phonons, permittivity and Born charges with their ground state (16 atoms, 48 k-points, further k-points of its own for the field's response): 28 s on 16 vCPUs (AMD EPYC).", "pydefect, finite-size charge corrections, 20 runs: 1 to 4 s each on 4 vCPUs (AMD EPYC), summing to 53 s.", "Its runs, timed or not, include those on the perfect crystal, and the semilocal search for the defect's structures."]}}